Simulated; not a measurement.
{"formula": "InAlS2", "space_group": "C2/m", "property": "phonon spectrum", "method": {"name": "harmonic phonons by finite displacements in r²SCAN+rVV10", "program": "The DFT code for the forces and phonopy 4.13 for the interpolation, with our own scripts for the force constants and sums", "known_error": "In our tests on crystals that r²SCAN makes metals without moments, the entropy at 298 K was typically 2% from the measured one and at worst 13% too low (13 crystals), the highest optical frequency at Γ, without any longitudinal shift, typically 4% and at worst 14% (14), and the zone's boundary wasn't tested."}, "notes": ["The force constants are from frozen waves at 6 distinct wavevectors, on a superlattice that is at least 11 Å across.", "The electrons are smeared by 0.15 eV, which weakens any anomaly that comes from the Fermi surface.", "The sums over the modes are given whether or not the crystal survives to each temperature, and leave out anharmonicity, thermal expansion and the electrons' part.", "The k-points can move a metal's low modes far: in our tests a denser mesh raised one by half in one metal, and made a large imaginary one real in another.", "An instability that the Fermi surface causes between the calculated wavevectors could be missed, as could a weak one to a uniform strain.", "The Debye temperature is that of a Debye spectrum with the same mean frequency, and can lie far from the usual one, which rests on the sound waves.", "The dispersion's lines are in the reciprocal axes of the conventional cell, and run from Γ up to the wave that doubles the primitive cell. A point with * is interpolated, which is least sure for the lowest branches, and can make a real mode imaginary.", "Wavevectors q are in the reciprocal axes of the conventional cell."], "caution": "Some of these results are doubtful; see the notes after them.", "values": {"has_imaginary_modes": false, "highest_frequency_cm-1": 542, "optical_frequencies_at_gamma_cm-1": [51, 54, 75, 88, 106, 136, 139, 150, 173, 197, 202, 237, 309, 310, 371, 391, 403, 426, 450, 473, 538], "frequencies_at_zone_boundary_cm-1": {"q = (0, 0, 1/2)": [33, 42, 45, 46, 64, 67, 99, 141, 143, 154, 156, 164, 193, 223, 234, 297, 308, 372, 380, 403, 426, 467, 492, 532], "q = (1, 0, 0)": [34, 43, 51, 75, 83, 90, 100, 126, 131, 133, 139, 164, 194, 194, 232, 308, 321, 370, 389, 394, 430, 453, 510, 542], "q = (1, 0, 1/2)": [34, 37, 56, 67, 83, 87, 117, 120, 131, 136, 142, 171, 209, 219, 232, 300, 317, 372, 377, 396, 429, 467, 504, 532], "q = (1/2, 1/2, 0)": [39, 49, 54, 67, 79, 110, 113, 117, 127, 137, 147, 186, 194, 205, 209, 240, 365, 375, 378, 402, 445, 482, 501, 505], "q = (1/2, 1/2, 1/2)": [47, 48, 56, 69, 85, 109, 116, 121, 121, 146, 182, 188, 190, 202, 217, 236, 357, 365, 380, 402, 469, 478, 484, 499]}, "dispersion_cm-1": {"(ζ, 0, 0)": {"ζ = 0": [0, 0, 0, 51, 54, 75, 87, 106, 136, 139, 150, 173, 197, 202, 237, 309, 310, 371, 391, 403, 425, 450, 473, 538], "ζ = 1/4*": [18, 18, 27, 53, 57, 81, 90, 107, 135, 139, 149, 170, 196, 203, 237, 309, 312, 371, 390, 402, 426, 450, 479, 539], "ζ = 1/2*": [27, 31, 47, 54, 72, 86, 96, 112, 133, 139, 143, 166, 195, 201, 235, 308, 316, 370, 389, 399, 428, 451, 492, 540], "ζ = 3/4*": [32, 40, 52, 68, 85, 85, 99, 122, 133, 135, 139, 164, 194, 197, 233, 308, 320, 370, 389, 396, 429, 452, 505, 542], "ζ = 1": [34, 43, 51, 75, 83, 90, 100, 126, 131, 133, 139, 164, 194, 194, 232, 308, 321, 370, 389, 394, 430, 453, 510, 542]}, "(0, ζ, 0)": {"ζ = 0": [0, 0, 0, 51, 54, 75, 87, 106, 136, 139, 150, 173, 197, 202, 237, 309, 310, 371, 391, 403, 425, 450, 473, 538], "ζ = 1/4*": [20, 32, 48, 66, 76, 90, 94, 112, 137, 138, 148, 158, 194, 206, 240, 253, 353, 374, 379, 403, 447, 457, 476, 528], "ζ = 1/2*": [42, 46, 53, 66, 79, 104, 116, 117, 132, 135, 146, 184, 196, 206, 207, 240, 364, 377, 378, 402, 445, 488, 496, 505], "ζ = 3/4*": [44, 44, 59, 79, 79, 88, 120, 122, 127, 139, 143, 154, 193, 201, 235, 264, 348, 374, 386, 397, 449, 453, 503, 534], "ζ = 1": [34, 43, 51, 75, 83, 90, 100, 126, 131, 133, 139, 164, 194, 194, 232, 308, 321, 370, 389, 394, 430, 453, 510, 542]}, "(0, 0, ζ)": {"ζ = 0": [0, 0, 0, 51, 54, 75, 87, 106, 136, 139, 150, 173, 197, 202, 237, 309, 310, 371, 391, 403, 425, 450, 473, 538], "ζ = 1/8*": [11, 14, 27, 50, 56, 78, 84, 111, 139, 140, 150, 172, 197, 205, 237, 308, 309, 371, 388, 403, 425, 455, 474, 537], "ζ = 1/4*": [21, 27, 41, 48, 61, 76, 90, 122, 141, 146, 152, 169, 195, 212, 236, 304, 309, 371, 383, 403, 426, 463, 480, 535], "ζ = 3/8*": [29, 38, 45, 46, 64, 70, 97, 134, 143, 152, 155, 166, 193, 220, 234, 300, 308, 372, 381, 403, 426, 466, 488, 533], "ζ = 1/2": [33, 42, 45, 46, 64, 67, 99, 141, 143, 154, 156, 164, 193, 223, 234, 297, 308, 372, 380, 403, 426, 467, 492, 532]}}, "density_of_states": {"bin_width_cm-1": 40, "percent_of_modes": [4, 15, 11, 15, 8, 10, 2, 2, 3, 10, 4, 7, 6, 3]}, "mean_frequency_cm-1": 230, "mean_frequency_by_element_cm-1": {"In": 82, "Al": 338, "S": 249}, "debye_temperature_of_the_mean_frequency_K": 441, "widest_gap_cm-1": 22, "branch_groups": [{"branches": 20, "range_cm-1": [0, 403], "kinetic_energy_percent": {"S": 53, "In": 30, "Al": 17}}, {"branches": 4, "range_cm-1": [425, 542], "kinetic_energy_percent": {"Al": 64, "S": 35}}], "zero_point_energy_meV_per_atom": 42.7, "vibrational_free_energy_meV_per_atom": {"50 K": 42, "100 K": 38, "200 K": 20, "298 K": -8, "600 K": -133, "1000 K": -356}, "vibrational_entropy_J_per_K_mol_atoms": {"50 K": 4.6, "100 K": 11.5, "200 K": 22.7, "298 K": 31.0, "600 K": 47.2, "1000 K": 59.6}, "isochoric_heat_capacity_J_per_K_mol_atoms": {"50 K": 7.1, "100 K": 13.0, "200 K": 19.2, "298 K": 21.9, "600 K": 24.1, "1000 K": 24.6}, "isochoric_specific_heat_at_298_K_J_per_g_K": 0.425, "mean_on_site_force_constant_N_per_m": {"In": 61, "Al": 222, "S": 149}, "rms_displacement_along_one_axis_at_298_K_Å": {"In": 0.143, "Al": 0.106, "S": 0.112}, "rms_displacement_along_one_axis_at_0_K_Å": {"In": 0.049, "Al": 0.053, "S": 0.055}, "rms_displacement_by_axis_at_298_K_Å": {"In": {"a": 0.136, "b": 0.123, "c": 0.165}, "Al": {"a": 0.117, "b": 0.087, "c": 0.113}, "S": {"a": 0.11, "b": 0.107, "c": 0.12}}}, "structure": {"cell": {"a": 10.405, "b": 5.781, "c": 6.611, "beta": 92.89}, "sites": [["In", "4i", 0.2314, 0, 0.5504], ["Al", "4g", 0, 0.2536, 0], ["S", "4i", 0.0075, 0, 0.7415], ["S", "4i", 0.3351, 0, 0.9601]], "relaxed_in": "r²SCAN+rVV10", "starting_structure": "a calculated one from the Alexandria database"}, "ground_state": {"method": "r²SCAN+rVV10", "program": "dft", "energy_above_hull_meV_per_atom": 61, "magnetic_order": "none"}, "notes_on_the_results": {"notes": ["The zone's boundary is listed only where a wave doubles the cell. The softest mode there has 100% of its kinetic energy on In, and moves the atoms mostly along b. In moves furthest.", "It's calculated as a metal, without LO–TO splitting, so if the real crystal has a gap, the top of each band of modes may be too low.", "The remaining notes are on the crystal's structure and ground state.", "The crystal lies 61 meV per atom above another structure of this formula, one from OQMD in space group I4/mcm."]}, "run_times": {"this_property": ["r²SCAN+rVV10 single point, 65 runs: from 11 s (8 atoms, 480 k-points) to 34 s (16 atoms, 240 k-points) on 16 vCPUs, summing to 25 min.", "phonopy, phonon spectrum and thermal properties from given force constants (8 atoms): 1 s on 4 vCPUs (AMD EPYC).", "phonopy, phonon density of states from given force constants (8 atoms): 1 s on 4 vCPUs (AMD EPYC).", "phonopy, phonon dispersion from given force constants (8 atoms): 2 s on 4 vCPUs (AMD EPYC).", "Together these used 6.7 vCPU-hours."]}}